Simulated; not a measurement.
{"formula": "BeSnN2", "space_group": "I-42d", "property": "Mössbauer parameters", "of": {"nucleus": "119Sn"}, "method": {"name": "r²SCAN", "program": "dft", "known_error": "In our tests its isomer shifts missed 27 measured ones by 0.12 mm/s on average, and its splittings were typically a quarter off, and too large for tin(II)."}, "notes": ["The parameters are for atoms at rest. Velocities are for the γ ray of 23.87 keV. The splitting has the sign of eQVzz, for the excited level's tabulated quadrupole moment Q of −132 mb (Stone, IAEA, INDC(NDS)-0833, 2021).", "The isomer shift is against CaSnO₃ or SnO₂, from the density at the nucleus by a straight line that is fitted to the measured shifts of 27 sites. How well it ranks similar crystals hasn't been tested.", "Spin–orbit coupling is left out, which can move the gradients at and beside Sn. In our tests it moved some heavy elements' by next to nothing, and Bi's in Bi₂Se₃ by over half.", "The remaining notes are on the crystal's structure and ground state.", "The gap in r²SCAN is typically 20 to 30% too narrow, by our tests."], "caution": "The crystal's structure or ground state is in some doubt; see the notes after the results.", "values": {"sites": {"Sn": {"isomer_shift_mm_per_s": 1.05, "quadrupole_splitting_mm_per_s": -0.17, "Vzz_1e21_V_per_m2": 2.07, "asymmetry": 0, "Vzz_axis": "along c"}}}, "structure": {"cell": {"a": 4.433, "c": 8.963}, "sites": [["Be", "4a", 0, 0, 0], ["Sn", "4b", 0, 0, 0.5], ["N", "8d", 0.1978, 0.25, 0.125]], "relaxed_in": "r²SCAN", "starting_structure": "a calculated one from the Open Quantum Materials Database"}, "ground_state": {"method": "r²SCAN", "program": "dft", "energy_above_hull_meV_per_atom": 85, "magnetic_order": "none"}, "notes_on_the_results": {"notes": ["By Löwdin's projections, Sn's valence shell holds 0.95 s and 1.68 p electrons, of which the p orbital along the axis of Vzz holds 0.57 electrons, and the two across it 0.56 each on average. These counts move charge from anions to cations, so they compare only between sites with like neighbours, and to about 0.03 electron. In our tests an imbalance of under 0.2 electron followed the gradient poorly. In a few test crystals an s electron was worth about +3.6 mm/s of shift, and a p electron −0.4.", "The remaining notes are on the crystal's structure and ground state.", "Another structure of this formula, one built by analogy with a form of BeSiN₂, in space group Pna2_1, lies 28 meV per atom below the crystal."]}, "run_times": {"this_property": ["r²SCAN single point with electric field gradients (8 atoms, 432 k-points): 7 s on 4 vCPUs (AMD EPYC).", "r²SCAN single point (8 atoms, 432 k-points): 9 s on 4 vCPUs (AMD EPYC).", "Together these used 64 vCPU-seconds."]}}